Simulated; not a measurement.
{"series": "The residual resistivity of YAl (CrB type) with defects, about 6 for each 100 of all the crystal's sites", "what_changes": "the defect", "about": "These values are gathered from the members' own records, and the series may have further members that aren't given here. A pair of members is compared in the methods that have both. The methods disagree on it if two put it in opposite orders, each by more than any stated margin, and it's otherwise too close to tell if one is within that margin. Signs are counted likewise. A percentage is null where the mean size is within the margin. Agreement between methods doesn't show that they're right.", "quantities": [{"quantity": "the residual resistivity, in µΩ·cm", "methods_and_checks": ["The Kubo–Greenwood formula on plane-wave DFT in VASP, with our own extrapolation from an added scattering rate η to none, in three random supercells of about 200 sites, with their atoms at rest after relaxations by a learned potential and then PBEsol. The cells' scatter leaves a value unsure by several per cent or more, in all the methods alike, so close members' order is unsure. We didn't calculate whether a crystal would hold so much disorder. We compared about 680 of our results with about 3 defects for each 100 sites, in PBEsol, with the dilute limit by another method and program, which they needn't match exactly. In hosts with ample carriers, about 530 defects with no spin gave a median of 0.99 times that limit, with four fifths between 0.78 and 1.22 times, and all between 0.3 and 2.5. Another 70 weak scatterers, whose limit is under 5 µΩ·cm, gave 0.8 to 2.3 times, and 34 that were run with spin 0.2 to 1.9. In semimetals and other hosts with few carriers, 46 gave 0.1 to 3.3 times. That leaves out the cases that we call unresolved and ten whose guests lay in another place, and no larger amount was compared. The functionals share these errors, so their spread is no bound on them. This method narrowly passed its lab check on crystals. r²SCAN (or PBEsol, for three with moments) was off by a factor of 1.32 on average, where our limit for passing is 1.35, against the measured residual resistivities of 21 crystals with 2 to 26% of vacancies or solutes. It gave 0.6 to 1.3 times the measured value, but 3.5 times for one nitride whose perfect crystal is unstable. It put in the right order all ten pairs that differ only in amount, and whose measured values differ by over 20%. None had interstitials or exchanged atoms, and none was of NiAl, TiN, Ru, Mo, Rh or Ir."], "members": [{"member": "Al on sites of Y", "r²SCAN": 145.0, "PBEsol": 138.0, "LDA": 139.0}, {"member": "Y on sites of Al", "r²SCAN": 164.0, "PBEsol": 152.0, "LDA": 151.0}, {"member": "vacancies on sites of Al", "r²SCAN": 132.0, "PBEsol": 129.0, "LDA": 131.0}, {"member": "vacancies on sites of Y", "r²SCAN": 169.0, "PBEsol": 161.0, "LDA": 162.0}], "agreement": {"margin": 2.0, "all methods": {"on_each_member's_sign": {"agree": 4, "disagree": 0}, "on_each_pair's_order": {"agree": 6, "disagree": 0}}, "PBEsol against r²SCAN": {"on_each_member's_sign": {"agree": 4, "disagree": 0}, "on_each_pair's_order": {"agree": 6, "disagree": 0}, "mean_difference": -7.5, "mean_absolute_difference_as_percent_of_the_mean_size": 4.9, "mean_absolute_difference_in_changes_between_members_as_percent_of_their_mean_size": 21.5}, "LDA against r²SCAN": {"on_each_member's_sign": {"agree": 4, "disagree": 0}, "on_each_pair's_order": {"agree": 6, "disagree": 0}, "mean_difference": -6.75, "mean_absolute_difference_as_percent_of_the_mean_size": 4.4, "mean_absolute_difference_in_changes_between_members_as_percent_of_their_mean_size": 28.5}}}]}